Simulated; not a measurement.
{"material": "amorphous SiO₂/largely crystalline HfO₂ with an oxide layer of 50% Sc and 50% Zr", "family": "dipole layers between amorphous silica and largely crystalline hafnia", "design": {"dopant": "Sc", "codopant": "Zr", "share": 50}, "added_cations_1e14_per_cm2": {"Sc": 3.63, "Zr": 3.63}, "method": "Learned potentials made this structure. NEP89 quenched the two films, and PET-MAD relaxed them, and then, with every mass set to 25 u, melted the middle of the stack at 5000 K, held it at 3200 K for 4.5 ps, cooled it to 1400 K in 9 ps and then to 100 K, and relaxed it. r²SCAN at 500 eV (PAW, Γ point, dipole correction) then relaxed it for up to 12 steps, towards 0.12 eV/Å. Atoms tagged 0 stayed where the potentials put them, and those tagged 2 moved as one body. The undoped stacks' and crystalline oxides' values were calculated beforehand in the DFT code, with the same PAW files. A threshold shift is the vacuum step of a blank, which is the same stack with a layer of HfO₂, less this stack's.", "check_against_measurements": "This method missed its check: for six elements, differences between mean shifts were 0.32 V off, where 0.25 was allowed and predicting no change gives 0.44. That supports a large change's direction, and not its size. The other quantities are unchecked. Measured with Sc alone, in other stacks: −0.05 V for a whole film of its oxide, with fixed charge taken out (Adachi et al., ECS Transactions 11(4), 157, 2007). No measured shift was compared for Zr.", "limits": "There is no silicon channel, gate metal or fixed charge, and the layer was put at the interface by hand. The potentials have no explicit long-range electrostatics. PET-MAD's energies favour large dipoles more than r²SCAN's do, so it probably exaggerates differences between layers. The slab's free faces can set its gap. The melt's height is fixed by an assumed volume for each oxide, which the added thickness mostly repeats.", "note": "This is one small glass. Its step scatters from glass to glass by 0.6 to 1.2 V, depending on the layer, so only the mean of many is a prediction. A state's shares are as the DFT code divides it among the atoms, and another division would give other shares.", "zero_of_the_shifts": "The blank only adds HfO₂ to HfO₂, which should shift nothing, yet its vacuum step lies 0.26 ± 0.05 V from that of the stack with no layer, for an unknown cause. So the zero of these shifts is unsure by about that much, and those from the blank were mostly more negative than the measured ones. This layer's mean shift is negative from the blank and positive from the stack with no layer, so the calculation doesn't show which way it moves a threshold.", "threshold_shift_of_all_cells_V": {"mean": -0.01, "standard_error": 0.059, "cells": 127, "mean_from_the_stack_with_no_layer": 0.251}, "r2SCAN": {"vacuum_step_hafnia_less_silica_eV": -0.438, "slab_gap_eV": 3.785, "highest_filled_state_shares": {"O": 0.95, "Si": 0.0, "Hf": 0.05, "Sc": 0.0, "Zr": 0.0}, "lowest_empty_state_shares": {"O": 0.33, "Si": 0.02, "Hf": 0.04, "Sc": 0.07, "Zr": 0.55}, "threshold_shift_V": -0.578, "largest_force_left_eV_per_angstrom": 0.079, "dopants": {"Sc": {"effective_coordination_number": 5.24, "oxygen_bond_angstrom": 2.098, "share_of_its_oxygens_on_Si": 0.05, "share_of_its_oxygens_on_Hf": 0.79}, "Zr": {"effective_coordination_number": 5.48, "oxygen_bond_angstrom": 2.09, "share_of_its_oxygens_on_Si": 0.53, "share_of_its_oxygens_on_Hf": 0.29}}, "Si_O_Si_bridges": 43, "oxygens_on_one_Si": 10, "O_O_bonds": 0}, "structure_from_the_learned_potentials": {"cell_angstrom": [10.5, 10.5, 29.0], "elements": "O Si O O O Si Si Si Si O O Si O O O O Si O O O O O O Si O Si O O O O O Si O O O O Si O O Si O O Si O Si Si O O O Si Si Si Si O Si Si O Si O O O Si Si O O O O O O O O O O Hf O O O Hf Hf Hf O O O Hf O O O O Hf Hf Hf Hf O Hf Hf O O O O O Hf Hf O O O Hf Hf Hf O O O O O O O Hf O O O O O O O Hf O O Hf Hf Hf O O Hf O O O O Hf O O O O O O Hf Sc O Sc O O Zr O O O O O Sc Zr O Zr Sc Zr O O O O O", "tags": "1001110111111100000110001101011101111010101110000101000111010000011100012222111221212111111121221122212122212222111211122112121221112211221122121111111111111111111111", "positions_angstrom": [[4.526, 6.957, 14.761], [4.524, 10.298, 5.873], [1.972, 4.996, 6.419], [3.242, 0.042, 9.819], [2.463, 2.515, 9.895], [4.645, 3.148, 12.067], [3.104, 3.962, 6.989], [1.172, 7.793, 12.369], [5.849, 8.824, 11.213], [0.807, 8.012, 10.758], [5.489, 4.63, 16.348], [1.441, 0.302, 13.27], [4.037, 1.664, 11.822], [7.508, 2.785, 10.283], [4.598, 0.019, 7.511], [3.506, 0.895, 5.209], [0.924, 6.164, 6.884], [7.426, 4.479, 6.266], [9.435, 8.549, 8.583], [0.015, 7.144, 13.308], [4.892, 8.461, 12.47], [1.912, 10.171, 6.814], [0.801, 6.593, 8.453], [9.848, 1.529, 6.217], [1.596, 9.206, 13.071], [7.957, 6.49, 11.205], [3.828, 8.836, 5.648], [8.323, 1.348, 12.267], [4.62, 3.964, 6.322], [6.759, 8.236, 14.31], [2.22, 4.949, 10.796], [10.366, 7.479, 9.496], [3.237, 8.404, 8.167], [6.168, 3.051, 12.584], [0.102, 0.741, 14.133], [3.552, 4.059, 12.978], [2.819, 1.229, 10.808], [7.57, 10.186, 7.466], [8.784, 3.628, 12.672], [2.565, 8.672, 6.693], [8.944, 9.332, 12.384], [9.697, 3.078, 6.624], [7.638, 2.795, 11.89], [7.015, 7.752, 10.99], [5.159, 8.304, 14.103], [2.15, 1.126, 6.092], [9.974, 0.565, 7.53], [9.91, 5.659, 6.5], [6.497, 2.114, 6.853], [3.14, 3.982, 9.908], [7.138, 0.727, 6.282], [8.207, 10.412, 11.455], [8.919, 4.444, 6.972], [8.658, 4.427, 8.59], [4.135, 9.626, 8.796], [7.336, 4.182, 9.476], [5.186, 8.897, 9.743], [2.342, 5.14, 12.392], [6.092, 4.233, 8.468], [1.534, 0.925, 11.762], [2.488, 2.455, 6.988], [8.942, 10.105, 8.348], [6.124, 3.7, 6.925], [1.508, 7.546, 6.21], [8.492, 1.073, 5.438], [7.123, 5.224, 10.667], [8.73, 0.094, 9.91], [9.281, 6.569, 10.284], [3.309, 4.565, 8.454], [6.03, 0.002, 5.337], [0.724, 1.404, 5.36], [4.591, 3.907, 10.641], [3.636, 2.752, 21.973], [5.386, 3.868, 22.254], [0.14, 5.278, 21.772], [5.38, 5.239, 23.723], [8.884, 6.376, 15.292], [8.862, 8.149, 18.356], [7.141, 5.557, 19.66], [7.139, 1.285, 23.363], [7.137, 0.029, 21.782], [3.76, 7.141, 17.772], [1.885, 10.489, 23.735], [3.474, 0.253, 16.027], [7.134, 8.002, 21.964], [8.876, 6.642, 19.78], [1.923, 6.647, 19.649], [9.196, 9.068, 15.77], [5.43, 8.338, 18.476], [3.538, 0.22, 19.684], [0.15, 5.53, 19.575], [2.107, 2.972, 18.425], [3.625, 5.279, 21.772], [8.887, 2.896, 18.352], [8.89, 3.867, 22.257], [8.883, 5.242, 23.724], [3.974, 2.031, 18.962], [1.865, 9.528, 16.338], [8.892, 10.49, 23.734], [5.387, 10.49, 23.737], [5.384, 9.12, 22.264], [3.656, 5.635, 19.698], [3.633, 0.028, 21.78], [9.129, 1.488, 16.63], [0.139, 2.752, 21.974], [3.63, 6.53, 23.358], [1.887, 3.87, 22.26], [0.011, 0.09, 19.774], [0.138, 0.03, 21.776], [0.133, 8.004, 21.967], [5.39, 2.432, 23.783], [1.879, 7.682, 23.787], [5.104, 1.42, 16.531], [5.381, 6.769, 19.826], [5.461, 4.202, 19.94], [3.638, 1.283, 23.363], [8.072, 3.899, 15.104], [8.999, 9.187, 20.078], [3.514, 4.474, 18.021], [1.889, 2.432, 23.791], [5.384, 7.68, 23.785], [4.579, 9.563, 14.935], [1.644, 1.263, 19.334], [7.132, 6.533, 23.353], [8.876, 4.152, 20.1], [7.129, 5.278, 21.768], [3.928, 5.78, 16.239], [8.885, 9.12, 22.26], [0.139, 1.281, 23.364], [10.45, 9.57, 18.045], [0.07, 7.011, 18.012], [6.966, 0.657, 16.713], [7.141, 2.753, 21.97], [8.88, 7.682, 23.784], [1.926, 9.347, 19.999], [0.232, 3.94, 18.177], [1.882, 9.12, 22.261], [3.632, 8.003, 21.973], [5.152, 9.431, 20.103], [9.309, 1.55, 19.63], [1.883, 5.24, 23.734], [8.888, 2.433, 23.79], [3.928, 9.786, 17.912], [0.132, 6.534, 23.357], [5.388, 3.158, 18.028], [7.031, 9.448, 17.753], [1.733, 8.22, 18.194], [2.601, 1.052, 14.179], [1.066, 4.507, 13.135], [8.707, 8.15, 14.08], [7.083, 6.964, 17.922], [7.02, 1.987, 18.184], [2.188, 2.063, 16.534], [7.363, 0.895, 14.795], [6.589, 10.238, 11.446], [0.049, 10.368, 16.186], [8.844, 2.088, 14.491], [2.418, 4.801, 15.527], [9.597, 5.105, 13.906], [7.364, 5.371, 16.239], [1.858, 3.12, 14.761], [2.435, 6.743, 12.562], [10.473, 3.393, 15.018], [1.959, 4.138, 20.14], [7.532, 4.436, 17.985], [8.227, 6.289, 12.772]]}, "structure_after_r2SCAN": {"cell_angstrom": [10.5, 10.5, 29.0], "elements": "O Si O O O Si Si Si Si O O Si O O O O Si O O O O O O Si O Si O O O O O Si O O O O Si O O Si O O Si O Si Si O O O Si Si Si Si O Si Si O Si O O O Si Si O O O O O O O O O O Hf O O O Hf Hf Hf O O O Hf O O O O Hf Hf Hf Hf O Hf Hf O O O O O Hf Hf O O O Hf Hf Hf O O O O O O O Hf O O O O O O O Hf O O Hf Hf Hf O O Hf O O O O Hf O O O O O O Hf Sc O Sc O O Zr O O O O O Sc Zr O Zr Sc Zr O O O O O", "tags": "1001110111111100000110001101011101111010101110000101000111010000011100012222111221212111111121221122212122212222111211122112121221112211221122121111111111111111111111", "positions_angstrom": [[4.583, 7.057, 14.682], [4.524, 10.298, 5.873], [1.972, 4.996, 6.419], [3.238, 0.026, 9.816], [2.501, 2.522, 9.856], [4.682, 3.153, 12.043], [3.104, 3.962, 6.989], [1.235, 7.842, 12.317], [5.924, 8.866, 11.156], [0.85, 8.058, 10.714], [5.576, 4.743, 16.216], [1.486, 0.344, 13.21], [4.068, 1.674, 11.781], [7.486, 2.808, 10.27], [4.598, 0.019, 7.511], [3.506, 0.895, 5.209], [0.924, 6.164, 6.884], [7.426, 4.479, 6.266], [9.435, 8.549, 8.583], [0.079, 7.2, 13.252], [4.972, 8.487, 12.403], [1.912, 10.171, 6.814], [0.801, 6.593, 8.453], [9.848, 1.529, 6.217], [1.684, 9.253, 13.004], [7.998, 6.527, 11.185], [3.828, 8.836, 5.648], [8.39, 1.396, 12.221], [4.62, 3.964, 6.322], [6.838, 8.294, 14.278], [2.257, 4.974, 10.761], [10.388, 7.496, 9.49], [3.237, 8.404, 8.167], [6.198, 3.058, 12.574], [0.135, 0.742, 14.054], [3.587, 4.086, 12.939], [2.84, 1.243, 10.778], [7.57, 10.186, 7.466], [8.808, 3.688, 12.615], [2.565, 8.672, 6.693], [9.019, 9.382, 12.345], [9.697, 3.078, 6.624], [7.669, 2.826, 11.868], [7.111, 7.819, 10.917], [5.242, 8.385, 14.033], [2.15, 1.126, 6.092], [9.974, 0.565, 7.53], [9.91, 5.659, 6.5], [6.497, 2.114, 6.853], [3.17, 3.987, 9.902], [7.138, 0.727, 6.282], [8.26, 10.453, 11.434], [8.919, 4.444, 6.972], [8.658, 4.427, 8.59], [4.135, 9.626, 8.796], [7.333, 4.208, 9.473], [5.242, 8.934, 9.697], [2.393, 5.196, 12.346], [6.092, 4.233, 8.468], [1.537, 0.971, 11.704], [2.488, 2.455, 6.988], [8.942, 10.105, 8.348], [6.124, 3.7, 6.925], [1.508, 7.546, 6.21], [8.492, 1.073, 5.438], [7.137, 5.276, 10.644], [8.765, 0.13, 9.888], [9.339, 6.563, 10.288], [3.309, 4.565, 8.454], [6.03, 0.002, 5.337], [0.724, 1.404, 5.36], [4.625, 3.911, 10.621], [3.778, 2.901, 21.838], [5.528, 4.018, 22.119], [0.281, 5.428, 21.637], [5.521, 5.389, 23.588], [8.998, 6.455, 15.237], [8.994, 8.274, 18.216], [7.268, 5.699, 19.536], [7.28, 1.435, 23.228], [7.278, 0.178, 21.646], [3.874, 7.258, 17.668], [2.027, 10.639, 23.6], [3.589, 0.367, 15.928], [7.275, 8.152, 21.829], [9.006, 6.778, 19.636], [2.049, 6.782, 19.537], [9.284, 9.114, 15.745], [5.546, 8.461, 18.36], [3.669, 0.352, 19.561], [0.278, 5.661, 19.438], [2.232, 3.097, 18.322], [3.766, 5.429, 21.637], [9.016, 3.041, 18.222], [9.031, 4.017, 22.122], [9.024, 5.392, 23.589], [4.106, 2.167, 18.863], [1.983, 9.656, 16.221], [9.033, 10.639, 23.598], [5.528, 10.64, 23.602], [5.525, 9.27, 22.129], [3.791, 5.774, 19.579], [3.775, 0.177, 21.645], [9.241, 1.563, 16.52], [0.28, 2.902, 21.84], [3.771, 6.68, 23.222], [2.028, 4.019, 22.125], [0.146, 0.216, 19.652], [0.28, 0.18, 21.641], [0.274, 8.153, 21.832], [5.532, 2.582, 23.648], [2.02, 7.832, 23.652], [5.224, 1.539, 16.434], [5.511, 6.911, 19.711], [5.584, 4.347, 19.808], [3.779, 1.432, 23.228], [8.191, 3.991, 15.058], [9.127, 9.331, 19.937], [3.636, 4.597, 17.899], [2.031, 2.582, 23.656], [5.526, 7.83, 23.65], [4.673, 9.677, 14.813], [1.783, 1.372, 19.176], [7.273, 6.682, 23.218], [9.014, 4.291, 19.953], [7.271, 5.428, 21.633], [4.004, 5.875, 16.156], [9.026, 9.27, 22.125], [0.28, 1.431, 23.229], [10.602, 9.669, 17.938], [0.208, 7.12, 17.876], [7.077, 0.774, 16.64], [7.282, 2.903, 21.835], [9.021, 7.832, 23.649], [2.064, 9.479, 19.88], [0.37, 4.065, 18.033], [2.024, 9.27, 22.126], [3.773, 8.153, 21.838], [5.29, 9.571, 19.966], [9.483, 1.701, 19.478], [2.025, 5.39, 23.599], [9.029, 2.582, 23.655], [4.046, 9.905, 17.786], [0.274, 6.684, 23.222], [5.516, 3.285, 17.913], [7.145, 9.56, 17.645], [1.866, 8.338, 18.093], [2.642, 1.119, 14.088], [1.108, 4.578, 13.068], [8.788, 8.208, 14.05], [7.198, 7.079, 17.788], [7.153, 2.118, 18.083], [2.348, 2.179, 16.427], [7.442, 0.986, 14.712], [6.644, 10.284, 11.42], [0.15, 10.448, 16.098], [8.939, 2.15, 14.421], [2.5, 4.91, 15.415], [9.662, 5.149, 13.865], [7.432, 5.504, 16.146], [1.965, 3.206, 14.676], [2.504, 6.797, 12.5], [10.575, 3.429, 14.93], [2.091, 4.275, 20.006], [7.625, 4.555, 17.869], [8.264, 6.344, 12.752]]}, "run_times": ["melt and quench of 2 cells with the learned potential PET-MAD, 64 runs (166 atoms): 2,042 to 5,586 s each on 4 vCPUs (AMD EPYC, Intel Xeon).", "r²SCAN relaxation, 128 runs (166 atoms): 121 to 901 s each on 16 vCPUs (AMD EPYC, Intel Xeon).", "HSE06 single point, 4 runs (166 atoms): 577 to 1,641 s each on 16 vCPUs (AMD EPYC, Intel Xeon)."]}